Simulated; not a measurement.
{"formula": "Zn8TeSe7", "space_group": "F-43m", "property": "surface energy and band edges", "of": {"face": "(1 0 0)", "terminations": ["half a plane of Zn, with 4 Se at 1.40 Å beneath it as cut", "half a plane of Zn, with TeSe3 at 1.46 Å beneath it as cut"]}, "method": {"name": "r²SCAN on a slab, with HSE06 for the band edges that are marked so", "program": "dft", "known_error": "In our tests on ten faces, ionisation energies were on average 0.4 eV off in HSE06 and 0.8 in r²SCAN, and up to 1.1 and 1.7 too low (MgO), and seven faces' affinities 0.3 and 0.4 eV off on average, and up to 0.9 and 1.2; the surface energy is untested."}, "notes": ["The cut leaves half of one plane on each side, and a face that ends in a whole plane can have very different values.", "The cut breaks 10.7 Zn–Se (2.45 to 2.48 Å) and 1.5 Zn–Te (2.58 Å) bonds per nm², for the two new faces together.", "The slab's two sides differ, so its energy and stress are their means, and any pair of numbers is in the order of the terminations.", "The slab is bare and stoichiometric. A learned potential (PET-OMat) chose its cut and starting positions, from which r²SCAN relaxed it, with its middle held. A reconstruction may have been missed.", "The remaining notes are on the crystal's structure and ground state.", "The gap in r²SCAN is typically 20 to 30% too narrow, by our tests.", "With spin–orbit coupling a gap in r²SCAN is usually too narrow, so it needn't be nearer the real one than the gap without."], "caution": "Some of these results are doubtful; see the notes after them.", "structure": {"cell": {"a": 11.449}, "sites": [["Zn", "16e", 0.1299, 0.1299, 0.1299], ["Zn", "16e", 0.6247, 0.6247, 0.6247], ["Te", "4a", 0, 0, 0], ["Se", "4b", 0.5, 0.5, 0.5], ["Se", "24g", 0.5005, 0.25, 0.25]], "relaxed_in": "r²SCAN", "starting_structure": "an ordered model of a disordered alloy, made by putting other elements into a structure from the Materials Project or the Crystallography Open Database and relaxing it with the learned potential PET-OMat", "slab": {"atoms": 48, "thickness_A": 17.2, "surface_cell": {"a": 8.1, "b": 8.1, "gamma": 90.0}}}, "values": {"mean_surface_energy_J_per_m2": 0.55, "ionisation_energy_eV": [5.48, 5.41], "electron_affinity_eV": [3.88, 3.8], "ionisation_energy_hse06_eV": [5.78, 5.71], "electron_affinity_hse06_eV": [3.65, 3.58], "mean_tensile_surface_stress_averaged_over_directions_N_per_m": -0.2, "outer_atoms_move_out_from_slab_middle_A": [{"Zn": {"least": -1.31, "greatest": -1.12}}, {"Zn": {"least": -1.32, "greatest": -1.19}}]}, "ground_state": {"method": "r²SCAN", "program": "dft", "energy_above_hull_meV_per_atom": 13, "magnetic_order": "none"}, "notes_on_the_results": {"notes": ["Relaxing moves Zn atoms by up to 1.3 Å, so the values are of a face that has rearranged, and may no longer end as it was cut.", "The values leave out spin–orbit coupling, which takes the crystal's gap from 1.60 to 1.44 eV, and can move both band edges."]}, "run_times": {"this_property": ["The learned potential PET-OMat, first guess at the structure, which DFT may not use (16 atoms): 8 s on 4 vCPUs (Intel Xeon).", "The learned potential PET-OMat, screening and relaxations of candidate slabs, 3 runs (at most 128 atoms): from 39 s to 4.2 min (both of those: 1 face) on 16 vCPUs, summing to 8.4 min.", "r²SCAN single point, 12 runs: from 19 s (32 atoms, 9 k-points, cell with vacuum) to 6.6 min (96 atoms, 21 k-points, cell with vacuum) on 16 vCPUs (AMD EPYC), summing to 24 min.", "r²SCAN single point, 4 runs: from 15 s (16 atoms, 36 k-points) to 52 s (16 atoms, 90 k-points) on 4 vCPUs (AMD EPYC), summing to 2.0 min.", "r²SCAN relaxation in a fixed cell, 4 runs (4 k-points, cell with vacuum): from 23 s (32 atoms, 4 steps) to 43 s (80 atoms, 4 steps) on 16 vCPUs (AMD EPYC), summing to 2.1 min.", "r²SCAN single point with band energies, 2 runs (cell with vacuum): 80 s (48 atoms, 9 k-points, bands at 16 k-points) and 2.5 min (80 atoms, 6 k-points, bands at 14 k-points) on 16 vCPUs (AMD EPYC).", "r²SCAN single point with band energies (16 atoms, 3×3×3 k-mesh, bands at 1 k-point): 12 s on 4 vCPUs (AMD EPYC).", "HSE06 single point (16 atoms, 3×3×3 k-mesh): 24 s on 16 vCPUs (AMD EPYC).", "HSE06 single point, 2 runs (4 k-points, cell with vacuum): 13 min (32 atoms) and 48 min (48 atoms) on 16 vCPUs (AMD EPYC).", "Together these used 27 vCPU-hours.", "These runs were for 4 cuts of its faces together."]}}